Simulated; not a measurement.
{"formula": "LaCoGa", "space_group": "Pnma", "property": "altermagnetism and spin splitting", "method": {"name": "r²SCAN", "program": "dft", "known_error": "Its classing of a given order agreed with a second analysis for all 137 antiferromagnets in our tests, so it is as sure as the calculated order and structure."}, "notes": ["In the calculated order, spins are opposed in half of the Co–Co pairs at 3.27 Å and in half at 4.45 Å. The real crystal's pattern can be another.", "The remaining notes are on the crystal's structure and ground state.", "r²SCAN puts the magnetic metals Cr, Fe and Co too low in energy beside many of their compounds, so one that has been made can seem unstable, most of all where that element is among its competing phases.", "A non-collinear magnetic order, of which none was calculated, may be lower.", "r²SCAN can give a metal moments that are too large, or that the real one lacks, and can choose the wrong order."], "caution": "The crystal's structure or ground state is in some doubt; see the notes after the results.", "structure": {"cell": {"a": 7.674, "b": 4.635, "c": 6.771}, "sites": [["La", "4c", 0.0384, 0.25, 0.181], ["Co", "4c", 0.3615, 0.25, 0.9326], ["Ga", "4c", 0.1826, 0.25, 0.6178]], "relaxed_in": "r²SCAN", "starting_structure": "a calculated one from the Alexandria database"}, "values": {"is_altermagnet": false, "largest_spin_moment_within_a_sphere_μB": 1.45, "best_other_order_less_best_altermagnet_meV_per_magnetic_atom": -4.4}, "ground_state": {"method": "r²SCAN", "program": "dft", "energy_above_hull_meV_per_atom": 89, "magnetic_order": "antiferromagnetic"}, "notes_on_the_results": {"notes": ["It isn't an altermagnet, since a translation takes one spin's atoms to the other's, which makes the two spins' bands the same at every k-point. Of the orders that were searched, the best altermagnet lies 4.4 meV per Co higher. That compares the best order of each sort on the structure and k-points of the search's rougher runs, and so leaves out what each gains by relaxing.", "The remaining notes are on the crystal's structure and ground state.", "Another structure of this formula, one built by analogy with a form of CeCoGa, in space group C2/m, lies 32 meV per atom below the crystal.", "In its magnetic order, a distortion shifts atoms by up to 0.01 Å, which is averaged out in the structure that is given."]}}